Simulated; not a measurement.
{"formula": "Pt2Cu3Au2", "space_group": "C2/m", "property": "relaxed structure and formation energy", "method": {"name": "r²SCAN", "program": "dft", "known_error": "On alloys and other crystals with few anions or none in our tests, it missed measured formation enthalpies by 0.05 eV per atom and volumes by 1.5% on average. Its competing phases and elements may have used any of our builds. Put on one zero, their energies agreed within 0.13 meV per atom in nine of ten, but about one magnetic run in fifty ended in another state."}, "notes": ["A learned potential took the relaxation's first steps, and DFT finished it. No distortion of lower symmetry was looked for, except any that an order of spins or orbitals brings, so the crystal may be unstable against one.", "The values with spin–orbit coupling rest on a further run, with no atom moved. All the others leave it out.", "The hull is built from a list of measured and predicted phases of these elements, in the same method. Most of those were relaxed by a learned potential and then loosely by DFT, which in a few left the potential's cell as it was.", "In our tests the cohesive energies of 22 transition metals missed by 0.4 eV per atom on average, and a compound carries its elements' errors in proportion.", "The states at the Fermi level are averaged over about 0.1 eV.", "A label such as Cu1 counts that element's sites, in the structure's order.", "The formation energy is relative to fcc Pt, fcc Cu and fcc Au.", "Our list of phases has no other structure of this formula, so none was compared."], "structure": {"cell": {"a": 11.718, "b": 2.797, "c": 6.709, "beta": 113.17}, "sites": [["Pt", "4i", 0.132, 0, 0.4259], ["Cu", "2a", 0, 0, 0], ["Cu", "4i", 0.4295, 0, 0.2905], ["Au", "4i", 0.2915, 0, 0.8618]], "relaxed_in": "r²SCAN", "before_relaxation": {"source": "a calculated one from the Alexandria database", "space_group": "C2/m", "cell": {"a": 11.871, "b": 2.822, "c": 6.795, "beta": 113.12}, "sites": [["Pt", "4i", 0.133, 0, 0.4266], ["Cu", "2a", 0, 0, 0], ["Cu", "4i", 0.4301, 0, 0.2903], ["Au", "4i", 0.291, 0, 0.8612]]}}, "values": {"formation_energy_eV_per_atom": -0.061, "energy_above_hull_meV_per_atom": 68, "cohesive_energy_eV_per_atom": 4.33, "band_gap_eV": 0.0, "states_at_fermi_level_per_eV_per_atom": 0.36, "unenhanced_sommerfeld_coefficient_mJ_per_K2_per_mol_of_atoms": 0.86, "density_g_per_cm3": 16.01, "volume_Å3_per_atom": 14.44, "magnetic_order": "none", "formation_energy_with_spin_orbit_eV_per_atom": -0.061, "band_gap_with_spin_orbit_eV": 0.0, "states_at_fermi_level_with_spin_orbit_per_eV_per_atom": 0.38, "dimensions_of_bonding": 3, "is_polar": false, "nearest_neighbours_Å": {"Pt–Cu": 2.59, "Cu–Au": 2.65}, "neighbours": {"Pt": "5 Cu (2 at 2.59, 1 at 2.66 and 2 at 2.68 Å), 3 Au (1 at 2.78 and 2 at 2.80 Å) and 4 Pt (2 at 2.80 and 2 at 2.90 Å) [cuboctahedron]", "Cu1": "4 Au at 2.65 Å, 2 Pt at 2.66 Å and 6 Cu (4 at 2.78 and 2 at 2.80 Å) [cuboctahedron]", "Cu2": "4 Pt (2 at 2.59 and 2 at 2.68 Å), 5 Cu (1 at 2.64, 2 at 2.78 and 2 at 2.80 Å) and 3 Au (1 at 2.69 and 2 at 2.76 Å) [cuboctahedron]", "Au": "5 Cu (2 at 2.65, 1 at 2.69 and 2 at 2.76 Å), 3 Pt (1 at 2.78 and 2 at 2.80 Å) and 4 Au (2 at 2.79 and 2 at 2.80 Å) [cuboctahedron]"}, "lowest_mixture_of_other_formulas": [{"formula": "PtCu2Au2", "space_group": "I4/mmm", "share_of_atoms": 0.714, "formation_energy_eV_per_atom": -0.108, "structure_is_from": "our own calculations"}, {"formula": "PtCu", "space_group": "R-3m", "share_of_atoms": 0.286, "formation_energy_eV_per_atom": -0.184, "structure_is_from": "the Materials Project"}], "energy_above_that_mixture_meV_per_atom": 68}, "notes_on_the_results": {"notes": ["No lower state came from starting with parallel spins."]}, "run_times": {"relaxation_and_ground_state": ["The learned potential PET-MAD, first guess at the structure, which DFT may not use (7 atoms): 11 s on 4 vCPUs (Intel Xeon).", "r²SCAN single point, 5 runs (7 atoms): from 11 s (108 k-points, spin-polarised) to 24 s (864 k-points) on 4 vCPUs (AMD EPYC), summing to 85 s.", "r²SCAN relaxation (7 atoms, 441 k-points, 5 steps): 10 s on 16 vCPUs (AMD EPYC).", "r²SCAN single point with band energies (7 atoms, 450 k-points, bands at 577 k-points): 21 s on 16 vCPUs (AMD EPYC).", "r²SCAN single point with density of states (7 atoms, 225 k-points, 1,800-point k-mesh for the density of states): 9 s on 16 vCPUs (AMD EPYC).", "r²SCAN+SOC single point with density of states (7 atoms, 225 k-points, 1,800-point k-mesh for the density of states): 39 s on 16 vCPUs (AMD EPYC).", "Together these used 27 vCPU-minutes."]}}